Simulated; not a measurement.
{"formula": "Al4(P2S6)3", "space_group": "C2", "property": "point defect", "of": {"defect": "O on S's site", "site": ["S", "4c", 0.0773, 0.0158, 0.7556]}, "method": {"name": "r²SCAN+rVV10 supercell at one k-point, searched from several starting structures in PBEsol, corrected for its size, and set against HSE06's band edges", "program": "VASP 6.6.1, with our DFT code for the band edges and the permittivity, and pydefect 0.10.1 for the correction", "known_error": "This sort of defect wasn't checked systematically, but donors' levels deeper than 0.1 eV were 0.4 eV from measured ones on average, and anion vacancies' 0.6 eV; formation energies were 0.5 eV off for Schottky and Frenkel pairs, nearly all in halides, and a like calculation of neutral oxygen vacancies was 0.8 eV off."}, "notes": ["O₂ is taken as no richer than at 1000 K and 1 bar, and all else is at 0 K.", "An electron that might trap itself beside it wasn't sought. Only the nearest neighbours are listed, so longer bonds may be left out. HSE06 often makes so wide a gap too narrow, by a few tenths of an eV or, in the widest, by over 2 eV, so levels may lie further from one edge or both than is given, and one just inside the true gap may be missed. The edges' error also passes into the formation energies of charged states, and of those with a shallow or localised carrier.", "The remaining notes are on the crystal's structure and ground state.", "The gap in r²SCAN+rVV10 is typically 20 to 30% too narrow, by our tests."], "caution": "Some of these results are doubtful; see the notes after them.", "structure": {"cell": {"a": 17.579, "b": 10.152, "c": 6.72, "beta": 106.93}, "sites": [["Al", "2a", 0, 0, 0], ["Al", "2a", 0, 0.3489, 0], ["Al", "4c", 0.1741, 0.5222, 0.0011], ["P", "4c", 0.015, 0.6827, 0.1686], ["P", "4c", 0.1462, 0.1757, 0.8327], ["P", "4c", 0.1881, 0.1874, 0.1693], ["S", "4c", 0.08, 0.8466, 0.2535], ["S", "4c", 0.0773, 0.0158, 0.7556], ["S", "4c", 0.0784, 0.1773, 0.2327], ["S", "4c", 0.0853, 0.5127, 0.2326], ["S", "4c", 0.087, 0.6712, 0.7557], ["S", "4c", 0.0859, 0.3555, 0.7675], ["S", "4c", 0.246, 0.3584, 0.2469], ["S", "4c", 0.2467, 0.1782, 0.7478], ["S", "4c", 0.2485, 0.5214, 0.7483]], "relaxed_in": "r²SCAN+rVV10", "starting_structure": "a calculated one from the Materials Project"}, "values": {"host_band_gap_eV": 3.21, "stable_charges": [0], "further_charges_may_be_stable": true, "transition_levels": [], "formation_energy_with_fermi_level_at_valence_band_top_eV": {"0": 0.68}, "formation_energy_with_fermi_level_in_mid_gap_eV": 0.68, "growth_for_these_energies": {"favours_the_defect": "most", "chemical_potentials_from_elements_at_0_K_eV": {"O": -3.48, "S": -0.16}, "in_equilibrium_with": ["solid Al₂O₃ from the Materials Project", "solid P₄S₇ from the Materials Project", "solid P₄S₉ from the Materials Project"]}}, "ground_state": {"method": "r²SCAN+rVV10", "program": "our DFT code", "energy_above_hull_meV_per_atom": 0, "magnetic_order": "none"}, "notes_on_the_results": {"notes": ["Charges from +2 to −2 were calculated, in a supercell of 56 atoms whose images lie 10.2 Å apart. There, at one mean-value k-point, away from Γ, VASP relaxed 18 defect structures with PBEsol, and then, with r²SCAN+rVV10, the best at each charge that the defect held. A relaxation stops, often at its first step in the second functional, once it is predicted to gain under 4 meV more in the first or 8 meV in the second, and that gain is counted. One that runs out of steps may have up to 50 meV left. The size correction (after Kumagai and Oba) uses a static permittivity of 4.6 to 11.2 by axis. Of three sites it is on the one that is lowest at a charge of 0, by 0.28 and 0.56 eV in PBEsol. Its other charges were started only there, and on another site its levels may differ. Of the nine sites that S has, only three were calculated.", "Aligned by the mean electrostatic potential, HSE06's valence-band top lies 0.43 eV below r²SCAN+rVV10's, and its conduction-band bottom 0.21 eV above r²SCAN+rVV10's, whose gap is 2.57 eV with the supercell's settings. Unless it is said below, a deep level stays put while those edges move, so its depth changes by that edge's shift.", "At a charge of 0, it has 1 P at 1.54 Å and 1 Al at 1.88 Å, where S had 1 P at 2.00 Å and 1 Al at 2.42 Å, and lies 0.6 Å off the site. At a charge of −2, it has 1 P at 1.54 Å and 1 Al at 1.92 Å, where S had 1 P at 2.00 Å and 1 Al at 2.42 Å, and lies 0.7 Å off the site.", "The following capture's numbers are only for information, and aren't settled, since the energy of one of its two charges isn't. At a charge of −2 the defect can capture a hole from the valence-band top, which frees 2.71 eV. The atoms then move, by 7.7 amu^½ Å in mass-weighted distance, and give 0.57 eV to phonons, so the emission peaks at 2.14 eV. By the forces that set off that motion, the phonons' mean energy is 35 meV, and so the Huang–Rhys factor is 16. That makes the band 0.33 eV wide at half its height in the cold, and 0.43 eV at 300 K. The two states' parabolas cross 2.0 eV up, which is the classical barrier to capture without light. Any error in HSE06's gap passes into these energies. This capture is at the level (−1/−2), 2.71 eV above the valence-band top and 0.50 eV below the conduction-band bottom. That isn't among the levels above, since the state at a charge of −1 misses being stable by 0.10 eV where it comes nearest. In that state, with one unpaired electron and 72% of the atoms' spin on one P and two S, it has 1 P at 1.55 Å and 1 Al at 1.87 Å, where S had 1 P at 2.00 Å and 1 Al at 2.42 Å, and lies 0.8 Å off the site.", "At a charge of −2, but for the move of the conduction-band bottom to HSE06's, electrons are bound hardly more deeply than in the perfect crystal, if at all, and may lie on the host. So that charge isn't counted. Whether a charge more negative than 0 is stable isn't known, since that turns on an energy that this method can't give.", "These numbers aren't settled, and are only for information. With the Fermi level at the valence-band top, the formation energy came out at 3.60 eV at a charge of −1 and 6.30 eV at −2. Counted from the valence-band top, the runs put the level (0/−2) at 2.81 eV."]}, "run_times": {"this_property": ["Our DFT code, r²SCAN single point (28 atoms, 24 k-points): 21 s on 4 vCPUs (AMD EPYC).", "Our DFT code, r²SCAN single point (28 atoms, 60 k-points): 12 s on 16 vCPUs (AMD EPYC).", "Our DFT code, r²SCAN single point with band energies, 3 runs (28 atoms): from 12 s (24 k-points, bands at 17 k-points) to 31 s (24 k-points, bands at 67 k-points) on 16 vCPUs (AMD EPYC), summing to 55 s.", "Our DFT code, HSE06 single point with band energies (28 atoms, 30 k-points, bands at 3 k-points): 3.5 min on 32 vCPUs (AMD EPYC).", "Our DFT code, r²SCAN DFPT Γ-point phonons, permittivity and Born charges with their ground state (28 atoms, 32 k-points, further k-points of its own for the field's response): 3.2 min on 16 vCPUs (AMD EPYC).", "pydefect, finite-size charge corrections, 17 runs: 2 to 3 s each on 4 vCPUs (AMD EPYC), summing to 35 s.", "Its runs, timed or not, include those on the perfect crystal, and any on an element, but not those behind its hull of competing phases."]}}